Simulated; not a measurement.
{"formula": "K2MgZr2S6", "space_group": "C2/m", "property": "effective masses", "method": {"name": "r²SCAN+rVV10 without spin–orbit coupling or phonons, as the bare bands' conductivity masses, averaged over each edge's carriers at 300 K", "program": "The DFT code and BoltzTraP2 26.3.1", "known_error": "In our tests against HSE06 with spin–orbit coupling, r²SCAN's mean masses were 8% off for the electrons of 12 semiconductors and 13% off for the holes of nine, which were mostly too light."}, "notes": ["A carrier's mass is the harmonic mean over directions.", "The distance to the next band is the least at one k-point, among the states within 0.1 eV of the edge.", "Coordinates of k are in the reciprocal axes of the conventional cell.", "The remaining notes are on the crystal's structure and ground state.", "The gap in r²SCAN+rVV10 is typically 20 to 30% too narrow, by our tests."], "structure": {"cell": {"a": 6.472, "b": 11.231, "c": 7.705, "beta": 105.94}, "sites": [["K", "4g", 0, 0.1643, 0], ["Mg", "2c", 0, 0, 0.5], ["Zr", "4h", 0, 0.3334, 0.5], ["S", "4i", 0.277, 0, 0.3071], ["S", "8j", 0.2329, 0.1696, 0.693]], "relaxed_in": "r²SCAN+rVV10", "starting_structure": "a calculated one from the Alexandria database"}, "values": {"electron_mass_mₑ": 0.93, "electron_masses_by_direction_mₑ": {"along b": 0.64, "at 8° from a": 0.82, "at 8° from the normal to the ab plane": 2.2}, "electron_density_of_states_mass_mₑ": 2.0, "effective_density_of_conduction_states_at_300_K_per_cm3": 7e+19, "conduction_bottom_at": "zone-boundary point k = (0, 1, 0)", "distance_to_the_next_conduction_band_eV": 0.21, "hole_mass_mₑ": 0.81, "hole_masses_by_direction_mₑ": {"along b": 0.51, "along a": 0.59, "normal to the ab plane": 20}, "hole_density_of_states_mass_mₑ": 2.0, "effective_density_of_valence_states_at_300_K_per_cm3": 7.3e+19, "valence_top_at": "Γ", "distance_to_the_next_valence_band_eV": 0.0}, "ground_state": {"method": "r²SCAN+rVV10", "program": "dft", "energy_above_hull_meV_per_atom": 0, "magnetic_order": "none"}, "run_times": {"this_property": ["r²SCAN+rVV10 single point with band energies, 5 runs (11 atoms, 40 k-points): from 7 s (bands at 72 k-points) to 19 s (bands at 320 k-points) on 16 vCPUs (AMD EPYC), summing to 56 s.", "BoltzTraP2, band interpolation and Boltzmann transport (11 atoms, 5 bands, 588 irreducible k-points): 6 s on 4 vCPUs (Intel Xeon).", "Together these used 15 vCPU-minutes."]}}